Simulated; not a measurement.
{"formula": "RbRhF5", "space_group": "Imma", "property": "magnetic ground state among collinear orders", "method": {"name": "r²SCAN", "program": "dft", "known_error": "On insulators without a U in our tests, it told rightly whether a magnet has a net moment or is an antiferromagnet in 124 of 135, missed measured ordered moments by 0.4 μB on average, and gave an order to 9 of 22 that really have none. Its competing phases and elements may have used any of our builds. Put on one zero, their energies agreed within 0.13 meV per atom in nine of ten, but about one magnetic run in fifty ended in another state."}, "notes": ["The moments are spins alone, and a site's is that within a sphere whose radius is about 0.4 of its atom's shortest bond. That holds only a third to three quarters of a 4d or 5d ion's spin.", "A label such as F2 counts that element's sites, in the structure's order."], "caution": "Some of these results are doubtful; see the notes after them.", "structure": {"cell": {"a": 7.537, "b": 8.073, "c": 7.933}, "sites": [["Rb", "4e", 0, 0.25, 0.7157], ["Rh", "4c", 0.25, 0.25, 0.25], ["F", "4e", 0, 0.25, 0.3312], ["F", "8g", 0.25, 0.0158, 0.25], ["F", "8i", 0.1952, 0.25, 0.0179]], "relaxed_in": "r²SCAN", "starting_structure": "a calculated one from the Alexandria database"}, "values": {"magnetic_order": "antiferromagnetic", "kind_of_order_is_decided_in_this_method": true, "net_moment_μB_per_formula_unit": 0.0, "site_moments_μB": {"Rh": [0.56, -0.56], "F2": [0.07, -0.07], "F3": [0.07, -0.07]}, "list_of_orders": [{"order": "the ground state's order (spins opposed in all of the Rh–Rh pairs at 3.77 Å and all at 5.66 Å)", "energy_meV_per_magnetic_atom": -4.3}, {"order": "spins opposed in all of the Rh–Rh pairs at 3.77 Å and half at 5.66 Å", "energy_meV_per_magnetic_atom": -2.9}, {"order": "spins opposed in none of the Rh–Rh pairs at 3.77 Å and all at 5.66 Å", "energy_meV_per_magnetic_atom": -2.8}, {"order": "spins opposed in half of the Rh–Rh pairs at 3.77 Å and half at 5.66 Å", "energy_meV_per_magnetic_atom": -2.3}, {"order": "parallel spins", "energy_meV_per_magnetic_atom": 0}]}, "ground_state": {"method": "r²SCAN", "program": "dft", "energy_above_hull_meV_per_atom": 22}, "notes_on_the_results": {"notes": ["By their coarse meshes of k-points, the list's energies can be several meV off.", "The crystal lies 22 meV per atom above another structure of this formula, one built by analogy in space group P2_12_12_1.", "Spins are opposed in all of the Rh–Rh pairs at 3.77 Å. The spins form alternating (110) layers, 2.8 Å apart. The pairs that F bridges at over 140° are Rh–F–Rh at 3.77 Å (142°), all opposed.", "This is the lowest state found from eight collinear starts. The list's distances and energies, per Rh, are from rougher runs with fewer k-points, on the structure relaxed from parallel spins. With the full k-points, and relaxed only where that promised a gain, this state lies 4.3 meV per Rh below parallel spins. Relaxing this order promised next to no gain, so its structure is the one to which the parallel start relaxed. The list leaves out further states, from −1.5 up.", "Without a U, the gap in r²SCAN of a compound with moments on an open d shell can be several times too narrow.", "The ground state leaves out spin–orbit coupling, which is strong on Rh, and can change or remove the moments, and with them the order and any gap."]}}